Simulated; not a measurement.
{"material": "A free film of monoclinic (P2₁/c) HfO2 with (001) faces, 6 layers of cations thick, at its crystal's own lattice, with 2 × (H2O taken up) on each face of the cell", "series": ["A free film of monoclinic (P2₁/c) HfO2 with (001) faces, 6 layers of cations thick, at its crystal's own lattice, with both faces ended alike. What changes is the ending.", "A free film of monoclinic (P2₁/c) HfO2 with (001) faces, 6 layers of cations thick, at its crystal's own lattice, with n × (H2O taken up) on each face of the cell. What changes is the number n.", "A free film of a compound in the phase monoclinic (P2₁/c) with (001) faces, 6 layers of cations thick, at its crystal's own lattice, with 2 × (H2O taken up) on each face of the cell. What changes is the compound.", "A free film of monoclinic (P2₁/c) HfO2 with (001) faces, at its crystal's own lattice, with 2 × (H2O taken up) on each face of the cell. What changes is the thickness.", "A free film of HfO2 with faces that come from the fluorite cube's {100}, 6 layers of cations thick, at its crystal's own lattice, with 2 × (H2O taken up) on each face of the cell. What changes is the phase and its face."], "method": "Plane-wave PAW DFT in VASP 6.6.1, with static nuclei and a 600 eV cutoff, on a neutral periodic film of Hf12O28H8 with 14 Å of vacuum and a dipole correction. It was cut from the crystal's r²SCAN+rVV10 structure (indexed on a cell of 5.087, 5.183 and 5.249 Å at 90.0°, 99.3° and 90.0°), with a face of 5.087 × 5.183 Å at 90.0°. Energies are on a 2×2 k-mesh that is shifted off Γ. Levels are on a 2×2 one with Γ, which can miss a band's edge, and so are HSE06's energies, as differences from r²SCAN+rVV10's. One-shot HSE06 is HSE06's energy and levels on r²SCAN+rVV10's orbitals, without self-consistency. There is no vibrational energy, substrate or electrode. The learned potential PET-MAD, with an electrostatic term of ours, relaxed 546 arrangements of a face on 1 cut of the crystal, with the inside held, and then 48 whole films. It also relaxed 1 start made from the forms that like films take at another thickness or strain, in a smaller cell or in a like compound. With steps from PET-MAD, r²SCAN+rVV10 relaxed 3 structures, and this is the lowest that keeps the phase. The others ended +0.04 and +0.08 eV from it. No larger cell was searched, and no other phase unless this film or a like one fell into it. Every atom was free, with no symmetry. The other functionals' values are single points on that structure and on its crystal's. By our own marks, a film keeps its phase if at most a twentieth of its middle layers' bonds break, as few are new, and as vectors they lie within 0.42 Å of the crystal's on average. A bond that moves by over 1.2 Å counts as broken.", "known_errors": ["r²SCAN+rVV10's adsorption energies of water, with no vibrations, against 10 heats measured on oxides' powders: 39% off on average (our mark is 25%), and 10 are too large in size; the changes between them are 59% off (mark 50%), and 26 of 33 go the right way. This missed our marks.", "r²SCAN+rVV10's adsorption energies of water and ammonia, with no vibrations, against 6 from thermal desorption off single faces of TiO2 and MgO: 24% off on average (our mark is 25%), and 5 are too large in size; the changes between them are 40% off (mark 50%), and 6 of 6 go the right way. This met our marks.", "r²SCAN+rVV10's surface energies with water, against 7 measured on powders: 62% off on average (our mark is 25%), and 0 are too large in size; the changes between them are 92% off (mark 50%), and 13 of 17 go the right way. This missed our marks.", "The crystals' ionisation energies in HSE06, one-shot or self-consistent, against 9 from photoemission on oxides and GaN: 7% off on average (our mark is 10%), and 3 are too large in size; the changes between them are 71% off (mark 50%), and 24 of 27 go the right way. This missed our marks.", "A search with twice the effort, from another seed, found a lower form, by over 0.02 J/m², in 3 of 34 films with an ending or moved ions that keep their phase. The largest gain was 0.09 J/m², or 8% of their mean surface energy.", "The records give the forms so found, but a film with no such start may have missed as much.", "With hydrogen on the faces, the levels depend on which of several nearly tied arrangements is lowest. In 33 of our first 94 watered films with several forms, those within 0.1 eV of each other differed by over 0.5 eV in the vacuum's step, and by up to 1.9 eV, or 30% of an ionisation energy.", "In PBEsol, Quantum ESPRESSO's energies for each area differ from VASP's by 1.1% on average, in 82 of our bare films.", "On average over the 348 of our bare HfO2 films that had both, one-shot HSE06 differs from self-consistent HSE06 by 0.3% in the energy for each area, +0.05 eV (+0.6%) in the ionisation energy and +0.13 eV (+2.5%) in the gap.", "Another code, our DFT code, with its own PAW files, puts the polar, antipolar and tetragonal crystals' r²SCAN+rVV10 energies over the monoclinic's within 2.1 meV per cation of VASP's, and within 3.5%."], "thickness_at_the_crystal's_density_nm": 1.55, "r²SCAN+rVV10_phase": "Of the 42 bonds that its middle has as cut, it has broken 0, and it has made 0 new. As vectors they lie 0.02 Å from the crystal's. The coordination there is 6.7. So it keeps its phase.", "energies": {"about": "The film's energy over that of its crystal and the gases, for the area of its two faces, so it's their mean. The cell takes up 4 H2O, as free molecules at 0 K.", "surface_energy_J_per_m2": {"r²SCAN+rVV10": -0.036, "r²SCAN": -0.083, "PBEsol": -0.141, "LDA": -0.407, "one-shot HSE06": 0.038, "HSE06": 0.032}, "the_compound's_usual_phase": "monoclinic (P2₁/c)", "the_film's_energy_over_that_phase's_crystal_and_the_gases_meV_per_cation": {"r²SCAN+rVV10": -9.8, "r²SCAN": -22.9, "PBEsol": -38.8, "LDA": -111.5, "one-shot HSE06": 10.3, "HSE06": 8.8}, "coverage": "7.59 × (H2O taken up) per nm²", "energy_of_the_change_from_the_bare_film_eV": {"for": "each (H2O taken up)", "r²SCAN+rVV10": -1.702, "r²SCAN": -1.523, "PBEsol": -1.514, "LDA": -1.97, "one-shot HSE06": -1.299, "HSE06": -1.3, "methods_agree_on_the_sign": "yes"}}, "r²SCAN+rVV10_stress": {"about": "The film's stress beyond its crystal's, as the mean of its two faces. It's positive where a face would shrink, and x is along the cell's first axis.", "surface_stress_N_per_m": {"xx": 0.14, "yy": 1.32, "xy": 0.61}}, "levels_eV": {"the_top's_vacuum_over_the_bottom's": {"r²SCAN+rVV10": -0.01, "r²SCAN": -0.01, "PBEsol": -0.01, "LDA": -0.01, "HSE06": -0.01}, "about_the_edges": "Against the vacuum beside each face. The film's own edges are its last filled and first empty levels, wherever in the film they lie. The crystal's edges are those of the bulk, placed by the mean potential at the middle layers' cations, so they leave out surface states and confinement.", "the_film's_own_edges": {"r²SCAN+rVV10": {"top": {"ionisation_energy": 6.34, "electron_affinity": 1.68}, "bottom": {"ionisation_energy": 6.35, "electron_affinity": 1.69}, "gap": 4.65}, "one-shot HSE06": {"top": {"ionisation_energy": 7.08, "electron_affinity": 1.22}, "bottom": {"ionisation_energy": 7.09, "electron_affinity": 1.23}, "gap": 5.86}, "HSE06": {"top": {"ionisation_energy": 7.06, "electron_affinity": 1.29}, "bottom": {"ionisation_energy": 7.06, "electron_affinity": 1.3}, "gap": 5.77}}, "the_crystal's_edges": {"r²SCAN+rVV10": {"top": {"ionisation_energy": 6.27, "electron_affinity": 1.72}, "bottom": {"ionisation_energy": 6.28, "electron_affinity": 1.73}, "gap": 4.55}, "one-shot HSE06": {"top": {"ionisation_energy": 7.01, "electron_affinity": 1.25}, "bottom": {"ionisation_energy": 7.02, "electron_affinity": 1.26}, "gap": 5.76}, "HSE06": {"top": {"ionisation_energy": 6.98, "electron_affinity": 1.33}, "bottom": {"ionisation_energy": 6.99, "electron_affinity": 1.34}, "gap": 5.66}}, "change_in_the_crystal's_ionisation_energy_from_the_bare_film_as_the_faces'_mean": {"r²SCAN+rVV10": -1.5, "one-shot HSE06": -1.5, "HSE06": -1.51, "methods_agree_on_the_sign": "yes"}}, "r²SCAN+rVV10_structure": {"about": "Coordinations are Hoppe's effective ones, with their weighted bond lengths. An anion's charge is Bader's, with its hydrogens'. A face's anions are those down to 1.2 Å under its outer layer of cations.", "space_group_within_0.05_A": "P-1", "its_cut_leaves_two_like_faces": true, "the_crystal": {"coordination": 6.8, "bond_A": 2.125, "bader_charge_e": 2.65, "anions": ["4 O on 3 cations at 2.08 Å, -1.30 e", "4 O on 4 cations at 2.19 Å, -1.35 e"]}, "layers_of_cations_from_the_top": {"coordination": [6.7, 6.7, 6.7, 6.7, 6.7, 6.7], "bond_A": [2.131, 2.123, 2.125, 2.125, 2.123, 2.131], "bader_charge_e": [2.65, 2.65, 2.65, 2.65, 2.65, 2.65]}, "spacings_between_them_A": [2.615, 2.591, 2.594, 2.591, 2.615], "their_changes_from_the_crystal's_percent": [1.0, 0.0, 0.1, 0.0, 1.0], "each_face's_anions_and_any_foreign_ones_inside": {"top": ["1 O on 2 cations at 2.04 Å, -1.28 e", "1 O on 3 cations at 2.09 Å, -1.30 e", "1 O on 4 cations at 2.20 Å, -1.34 e", "2 OH on 2 cations at 2.17 Å, -0.70 e", "1 OH2 on 1 cation at 2.33 Å, +0.02 e"], "bottom": ["1 O on 2 cations at 2.04 Å, -1.28 e", "1 O on 3 cations at 2.09 Å, -1.30 e", "1 O on 4 cations at 2.20 Å, -1.34 e", "2 OH on 2 cations at 2.17 Å, -0.70 e", "1 OH2 on 1 cation at 2.33 Å, +0.02 e"]}, "cell_A": [[5.087, 0.0, 0.0], [0.0, 5.183, 0.0], [0.0, 0.0, 31.4]], "fractional_positions": {"O": "0.7318 0.7746 0.7764; 0.4190 0.2792 0.7491; 0.2533 0.7699 0.7402; 0.9319 0.1547 0.7231; 0.8080 0.6548 0.6928; 0.4636 0.2353 0.6689; 0.3661 0.7531 0.6607; 0.0177 0.3410 0.6389; 0.8980 0.8397 0.6095; 0.5492 0.2576 0.5859; 0.4497 0.7407 0.5791; 0.0992 0.1592 0.5560; 0.9818 0.6586 0.5268; 0.6324 0.2407 0.5034; 0.5326 0.7578 0.4967; 0.1833 0.3399 0.4733; 0.0659 0.8393 0.4441; 0.7154 0.2577 0.4209; 0.6160 0.7409 0.4141; 0.2672 0.1589 0.3906; 0.1475 0.6575 0.3611; 0.7991 0.2455 0.3393; 0.7017 0.7634 0.3311; 0.3573 0.3439 0.3072; 0.2333 0.8440 0.2770; 0.9120 0.2288 0.2598; 0.7463 0.7194 0.2509; 0.4335 0.2240 0.2236", "H": "0.3332 0.2364 0.7755; 0.6517 0.6039 0.7746; 0.9219 0.7511 0.7730; 0.0560 0.0138 0.7315; 0.1093 0.9849 0.2685; 0.2435 0.2476 0.2270; 0.5138 0.3947 0.2254; 0.8322 0.7623 0.2245", "Hf": "0.5677 0.9506 0.7136; 0.1611 0.4693 0.7006; 0.6761 0.5388 0.6308; 0.2403 0.0423 0.6169; 0.7562 0.9571 0.5482; 0.3248 0.4582 0.5344; 0.8403 0.5403 0.4656; 0.4088 0.0413 0.4518; 0.9249 0.9564 0.3832; 0.4891 0.4597 0.3692; 0.0042 0.5294 0.2994; 0.5975 0.0481 0.2865"}}, "run_times": ["a crystal's r²SCAN+rVV10 relaxation in VASP, with steps from PET-MAD (12 atoms): 473 s on 16 vCPUs (AMD EPYC).", "a search of the faces with the learned potential PET-MAD, 5 runs (36 to 48 atoms): 132 to 347 s each on 16 vCPUs (AMD EPYC, Intel Xeon).", "a film's r²SCAN+rVV10 relaxation in VASP, with steps from PET-MAD, 4 runs (36 to 48 atoms): 489 to 607 s each on 16 vCPUs (AMD EPYC, Intel Xeon).", "relaxations with the learned potential PET-MAD, 3 runs (36 to 48 atoms): 27 to 42 s each on 8 vCPUs (AMD EPYC, Intel Xeon).", "a film's single points in VASP, in r²SCAN+rVV10, r²SCAN, PBEsol and the LDA, with Bader's charges by critic2, 2 runs (36 to 48 atoms): 559 to 725 s each on 16 vCPUs (AMD EPYC).", "a film's one-shot HSE06 single point in VASP, after one in r²SCAN+rVV10, 2 runs (36 to 48 atoms): 265 to 445 s each on 16 vCPUs (AMD EPYC, Intel Xeon).", "a film's HSE06 single point in VASP, after one in r²SCAN+rVV10, 2 runs (36 to 48 atoms): 1,629 to 1,702 s each on 32 vCPUs (AMD EPYC, Intel Xeon).", "a crystal's single points in VASP, in r²SCAN+rVV10, r²SCAN, PBEsol and the LDA, with Bader's charges by critic2 (12 atoms): 188 s on 8 vCPUs (AMD EPYC).", "a crystal's one-shot HSE06 single point in VASP, after one in r²SCAN+rVV10, 2 runs (12 atoms): 135 to 137 s each on 8 vCPUs (AMD EPYC).", "a crystal's HSE06 single point in VASP, after one in r²SCAN+rVV10 (12 atoms): 495 s on 16 vCPUs (AMD EPYC).", "a crystal's single points in VASP, in r²SCAN+rVV10, r²SCAN, PBEsol and the LDA, with Bader's charges by critic2 (12 atoms): 176 s on 16 vCPUs (AMD EPYC).", "a crystal's HSE06 single point in VASP, after one in r²SCAN+rVV10 (12 atoms): 583 s on 32 vCPUs (AMD EPYC).", "a film's r²SCAN+rVV10 single point in VASP, as a triplet (36 atoms): 934 s on 16 vCPUs (AMD EPYC).", "a molecule's r²SCAN+rVV10 relaxation in VASP, and its single points in the other functionals (3 atoms): 457 s on 16 vCPUs (AMD EPYC)."]}